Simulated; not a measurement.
{"formula": "NaSbO3", "space_group": "Pnma", "property": "band gap", "method": {"name": "HSE06, without phonons or spin–orbit coupling, but for the values that name the coupling", "program": "dft", "known_error": "In our tests on 31 oxides and halides of Zn, Cd, Ga, In, Ge, Sn or Sb, HSE06's gap was nearly always narrower than the measured one, by 0.55 eV on average."}, "notes": ["The change that spin–orbit coupling makes to the gap is from HSE06 made self-consistent with it.", "The remaining notes are on the crystal's structure and ground state.", "A real form can lie above another if it is made at high pressure or temperature. DFT can also misrank two forms, as r²SCAN puts rutile above anatase, and hcp Co above bcc."], "caution": "The crystal's structure or ground state is in some doubt; see the notes after the results.", "values": {"band_gap_eV": 3.02, "gap_type": "direct", "valence_top_at": "Γ", "conduction_bottom_at": "Γ", "least_direct_gap_eV": 3.02, "band_gap_with_spin_orbit_eV": 3.03, "least_direct_gap_with_spin_orbit_eV": 3.03}, "measured": ["Measured on NaSbO3 (ilmenite, R-3): band gap 3.6 eV."], "structure": {"cell": {"a": 5.462, "b": 7.677, "c": 5.388}, "sites": [["Na", "4c", 0.04, 0.25, 0.4912], ["Sb", "4a", 0, 0, 0], ["O", "4c", 0.4765, 0.25, 0.5882], ["O", "8d", 0.2052, 0.5454, 0.7027]], "relaxed_in": "r²SCAN", "starting_structure": "a measured one from the Crystallography Open Database"}, "ground_state": {"method": "r²SCAN", "program": "dft", "energy_above_hull_meV_per_atom": 49, "band_gap_eV": 2.12, "band_gap_with_spin_orbit_eV": 2.12, "magnetic_order": "none"}, "notes_on_the_results": {"notes": ["The remaining notes are on the crystal's structure and ground state.", "The crystal lies 49 meV per atom above another structure of this formula, a measured one (COD 9005220) in space group R-3."]}, "run_times": {"this_property": ["HSE06 single point with band energies (20 atoms, 54 k-points, bands at 7 k-points): 31 s on 16 vCPUs (AMD EPYC).", "HSE06 single point (20 atoms, 3×3×3 k-mesh): 11 s on 16 vCPUs (AMD EPYC).", "HSE06+SOC single point (20 atoms, 3×3×3 k-mesh): 67 s on 16 vCPUs (AMD EPYC).", "Together these used 29 vCPU-minutes."]}}